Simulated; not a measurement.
{"formula": "SrPa2S6", "space_group": "P-31m", "property": "Bader charges", "method": {"name": "r²SCAN+rVV10, with Bader's analysis of the density", "program": "our DFT code", "known_error": "In our tests on over 100 crystals, our DFT code's and VASP's mean charges of an element differed by 0.01 e in the median, and by about 0.3 e at most, in perchlorates, where our DFT code's match a calculation with all the electrons."}, "notes": ["A Bader charge is not an oxidation state: in a salt it's usually smaller, and in an alloy it also counts how the atoms share the space.", "Our own script averages the atoms' charges, and gives any maximum of the density on a bond between two like atoms of a non-metal or metalloid to those atoms.", "The values leave out spin–orbit coupling.", "The remaining notes are on the crystal's structure and ground state.", "Few compounds of Pa have been made, so a missing competing phase is likelier than usual.", "The gap in r²SCAN+rVV10 is typically 20 to 30% too narrow, by our tests.", "With spin–orbit coupling a gap in r²SCAN+rVV10 is usually too narrow, so it needn't be nearer the real one than the gap without."], "structure": {"cell": {"a": 6.957, "c": 6.093}, "sites": [["Sr", "1a", 0, 0, 0], ["Pa", "2d", "1/3", "2/3", 0.5], ["S", "6k", 0.3682, 0, 0.2633]], "relaxed_in": "r²SCAN+rVV10", "starting_structure": "a calculated one from the Alexandria database"}, "values": {"mean_charges_e": {"Sr": 1.61, "Pa": 2.37, "S": -1.06}, "mean_basin_volumes_Å3": {"Sr": 20.3, "Pa": 18.7, "S": 32.9}}, "ground_state": {"method": "r²SCAN+rVV10", "program": "our DFT code", "energy_above_hull_meV_per_atom": 17, "magnetic_order": "none"}, "run_times": {"this_property": ["Our DFT code, r²SCAN+rVV10 single point with Bader charges (9 atoms, 150 k-points): 42 s on 4 vCPUs (Intel Xeon)."]}}